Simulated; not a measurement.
{"material": "amorphous SiO₂/largely crystalline HfO₂ with an oxide layer of 75% Mg and 25% La", "family": "dipole layers between amorphous silica and largely crystalline hafnia", "design": {"dopant": "La", "codopant": "Mg", "share": 75}, "added_cations_1e14_per_cm2": {"La": 1.81, "Mg": 5.44}, "method": "Learned potentials made this structure. NEP89 quenched the two films, and PET-MAD relaxed them, and then, with every mass set to 25 u, melted the middle of the stack at 5000 K, held it at 3200 K for 4.5 ps, cooled it to 1400 K in 9 ps and then to 100 K, and relaxed it. r²SCAN at 500 eV (PAW, Γ point, dipole correction) then relaxed it for up to 12 steps, towards 0.12 eV/Å. Atoms tagged 0 stayed where the potentials put them, and those tagged 2 moved as one body. The undoped stacks' and crystalline oxides' values were calculated beforehand in the DFT code, with the same PAW files. A threshold shift is the vacuum step of a blank, which is the same stack with a layer of HfO₂, less this stack's.", "check_against_measurements": "This method missed its check: for six elements, differences between mean shifts were 0.32 V off, where 0.25 was allowed and predicting no change gives 0.44. That supports a large change's direction, and not its size. The other quantities are unchecked.", "limits": "There is no silicon channel, gate metal or fixed charge, and the layer was put at the interface by hand. The potentials have no explicit long-range electrostatics. PET-MAD's energies favour large dipoles more than r²SCAN's do, so it probably exaggerates differences between layers. The slab's free faces can set its gap. The melt's height is fixed by an assumed volume for each oxide, which the added thickness mostly repeats.", "note": "This is one small glass. Its step scatters from glass to glass by 0.6 to 1.2 V, depending on the layer, so only the mean of many is a prediction. A state's shares are as the DFT code divides it among the atoms, and another division would give other shares.", "zero_of_the_shifts": "The blank only adds HfO₂ to HfO₂, which should shift nothing, yet its vacuum step lies 0.26 ± 0.05 V from that of the stack with no layer, for an unknown cause. So the zero of these shifts is unsure by about that much, and those from the blank were mostly more negative than the measured ones.", "threshold_shift_of_all_cells_V": {"mean": -0.414, "standard_error": 0.083, "cells": 127, "mean_from_the_stack_with_no_layer": -0.152}, "r2SCAN": {"vacuum_step_hafnia_less_silica_eV": -0.94, "slab_gap_eV": 3.86, "highest_filled_state_shares": {"Si": 0.03, "O": 0.94, "Hf": 0.02, "La": 0.02, "Mg": 0.0}, "lowest_empty_state_shares": {"Si": 0.01, "O": 0.38, "Hf": 0.61, "La": 0.0, "Mg": 0.0}, "threshold_shift_V": -0.479, "largest_force_left_eV_per_angstrom": 0.082, "dopants": {"La": {"effective_coordination_number": 4.72, "oxygen_bond_angstrom": 2.403, "share_of_its_oxygens_on_Si": 0.55, "share_of_its_oxygens_on_Hf": 0.55}, "Mg": {"effective_coordination_number": 3.99, "oxygen_bond_angstrom": 1.989, "share_of_its_oxygens_on_Si": 0.62, "share_of_its_oxygens_on_Hf": 0.57}}, "Si_O_Si_bridges": 38, "oxygens_on_one_Si": 20, "O_O_bonds": 0}, "structure_from_the_learned_potentials": {"cell_angstrom": [10.5, 10.5, 28.0], "elements": "Si O O Si Si Si Si O O Si Si O Si O O O O O O Si O O Si O O O O Si O Si O Si O O O O O O Si O O O Si O Si O Si Si O Si O Si Si O O Si O O O O O O O Si O Si O O O O O O O O O Hf Hf Hf O O O Hf O Hf O Hf O Hf Hf Hf O O O Hf O O Hf Hf O O Hf Hf O O O Hf O O Hf O O Hf O O O O O Hf Hf O O Hf O O Hf O O Hf Hf O O O O O O O O O O O Hf O O O La O O Mg O O Mg O O La Mg Mg O O Mg Mg O", "tags": "00011000001101010111011001100101111101110100111110001101111001001010101012121222221222212211211211212121112211121121212211221222211121121121112211111111111111111", "positions_angstrom": [[0.76, 0.581, 5.74], [4.452, 4.374, 7.906], [8.65, 3.185, 6.629], [4.835, 5.005, 13.639], [9.673, 5.163, 10.294], [4.683, 7.5, 6.439], [5.706, 1.906, 5.832], [0.191, 9.733, 6.446], [2.17, 0.05, 5.087], [8.631, 1.666, 6.04], [6.184, 8.722, 9.849], [4.63, 8.326, 10.336], [9.533, 9.768, 7.589], [1.414, 7.261, 12.464], [4.379, 6.017, 5.826], [0.737, 9.318, 11.144], [1.183, 1.844, 6.665], [1.471, 1.286, 10.102], [7.738, 3.308, 12.51], [1.575, 1.428, 14.017], [5.341, 3.475, 5.568], [5.807, 10.075, 8.989], [6.947, 4.359, 11.519], [3.704, 10.429, 7.342], [3.813, 7.754, 7.795], [7.628, 7.373, 13.277], [0.118, 4.296, 11.27], [9.352, 4.511, 7.233], [2.787, 3.875, 5.929], [4.37, 7.268, 15.665], [4.206, 8.718, 5.449], [5.898, 1.474, 17.873], [10.234, 10.033, 8.999], [5.918, 5.214, 12.432], [9.649, 1.038, 11.2], [5.919, 9.503, 13.476], [7.197, 1.58, 5.289], [7.047, 9.026, 11.156], [4.513, 4.393, 9.577], [8.128, 5.22, 10.797], [8.646, 0.603, 7.282], [3.254, 3.6, 10.484], [1.56, 3.396, 6.876], [2.054, 3.38, 8.422], [3.658, 7.381, 9.385], [10.252, 6.726, 10.311], [0.9, 7.686, 10.981], [2.535, 2.366, 9.604], [2.169, 7.613, 9.923], [7.62, 7.162, 7.588], [9.89, 1.242, 5.046], [4.726, 0.668, 8.372], [7.344, 8.856, 12.769], [4.343, 6.402, 17.068], [8.622, 8.436, 7.585], [0.202, 0.211, 10.402], [6.882, 7.428, 9.076], [3.895, 1.486, 9.436], [5.923, 3.914, 10.235], [9.582, 4.357, 8.829], [0.354, 4.46, 6.597], [2.45, 1.866, 15.326], [4.675, 0.869, 5.112], [4.265, 4.461, 6.281], [0.223, 1.111, 14.935], [3.661, 10.243, 5.717], [4.146, 5.927, 9.849], [8.454, 5.859, 7.004], [0.202, 5.525, 15.359], [5.608, 1.663, 7.449], [2.318, 0.164, 13.327], [6.298, 7.531, 6.701], [2.204, 1.662, 18.782], [6.431, 1.583, 22.951], [7.283, 4.481, 15.943], [4.992, 1.582, 21.425], [6.293, 10.248, 15.351], [10.248, 5.077, 21.421], [6.105, 10.331, 21.139], [8.875, 5.076, 22.889], [3.579, 6.837, 20.946], [10.243, 1.581, 21.422], [9.707, 6.904, 17.36], [4.99, 8.583, 21.431], [3.577, 10.335, 20.943], [7.578, 10.33, 22.523], [8.837, 3.322, 20.938], [3.245, 6.832, 18.798], [7.581, 6.83, 22.524], [7.581, 3.327, 22.521], [4.599, 8.665, 19.118], [10.055, 3.182, 17.247], [3.619, 8.587, 22.903], [0.636, 5.155, 17.29], [7.482, 4.963, 19.032], [8.831, 6.832, 20.939], [3.156, 10.24, 18.862], [8.653, 10.205, 18.845], [1.179, 8.582, 22.95], [9.985, 5.048, 19.197], [2.328, 6.832, 22.528], [8.808, 3.341, 18.814], [6.114, 3.33, 21.13], [7.524, 8.544, 19.209], [2.011, 3.585, 17.089], [3.234, 3.523, 18.804], [0.864, 3.329, 21.13], [6.436, 5.078, 22.951], [1.085, 1.718, 16.96], [6.805, 0.086, 17.857], [6.963, 6.785, 17.378], [2.33, 3.329, 22.524], [6.99, 2.656, 18.084], [2.088, 8.566, 19.111], [0.857, 6.831, 21.137], [1.974, 10.229, 17.184], [0.855, 10.333, 21.137], [8.445, 6.79, 18.88], [2.326, 10.333, 22.527], [8.871, 8.582, 22.894], [5.077, 8.674, 16.125], [9.34, 10.108, 15.036], [3.621, 1.582, 22.9], [3.586, 3.328, 20.942], [6.115, 4.906, 17.551], [6.106, 6.832, 21.14], [1.184, 5.079, 22.951], [10.242, 8.582, 21.423], [4.997, 5.079, 21.427], [9.839, 10.402, 17.188], [5.154, 1.19, 16.411], [10.021, 8.677, 19.235], [8.827, 10.332, 20.937], [4.701, 5.153, 19.317], [4.818, 1.373, 19.123], [6.431, 8.581, 22.954], [2.118, 5.171, 19.032], [1.159, 2.601, 12.997], [1.178, 1.585, 22.952], [9.599, 1.526, 19.341], [0.651, 8.601, 17.465], [1.797, 6.921, 17.209], [3.624, 5.08, 22.896], [8.871, 1.576, 22.896], [3.335, 8.845, 12.764], [5.219, 6.271, 14.674], [7.771, 9.032, 15.831], [4.078, 2.75, 15.691], [0.119, 8.543, 15.35], [3.309, 5.097, 13.193], [6.122, 8.532, 17.866], [8.617, 9.745, 13.231], [7.66, 1.149, 15.003], [8.319, 6.548, 15.283], [9.738, 2.685, 12.115], [7.131, 3.036, 14.511], [3.065, 7.705, 14.794], [4.622, 3.5, 17.366], [1.944, 4.216, 12.179], [1.215, 7.002, 14.554], [5.181, 3.564, 14.335]]}, "structure_after_r2SCAN": {"cell_angstrom": [10.5, 10.5, 28.0], "elements": "Si O O Si Si Si Si O O Si Si O Si O O O O O O Si O O Si O O O O Si O Si O Si O O O O O O Si O O O Si O Si O Si Si O Si O Si Si O O Si O O O O O O O Si O Si O O O O O O O O O Hf Hf Hf O O O Hf O Hf O Hf O Hf Hf Hf O O O Hf O O Hf Hf O O Hf Hf O O O Hf O O Hf O O Hf O O O O O Hf Hf O O Hf O O Hf O O Hf Hf O O O O O O O O O O O Hf O O O La O O Mg O O Mg O O La Mg Mg O O Mg Mg O", "tags": "00011000001101010111011001100101111101110100111110001101111001001010101012121222221222212211211211212121112211121121212211221222211121121121112211111111111111111", "positions_angstrom": [[0.76, 0.581, 5.74], [4.452, 4.374, 7.906], [8.65, 3.185, 6.629], [4.804, 5.113, 13.439], [9.624, 5.281, 10.212], [4.683, 7.5, 6.439], [5.706, 1.906, 5.832], [0.191, 9.733, 6.446], [2.17, 0.05, 5.087], [8.631, 1.666, 6.04], [6.174, 8.715, 9.747], [4.649, 8.312, 10.297], [9.533, 9.768, 7.589], [1.292, 7.219, 12.316], [4.379, 6.017, 5.826], [0.676, 9.375, 11.139], [1.183, 1.844, 6.665], [1.477, 1.276, 10.049], [7.726, 3.454, 12.377], [1.513, 1.531, 13.762], [5.341, 3.475, 5.568], [5.791, 10.038, 8.878], [6.922, 4.477, 11.384], [3.704, 10.429, 7.342], [3.813, 7.754, 7.795], [7.544, 7.445, 12.986], [0.047, 4.478, 11.238], [9.352, 4.511, 7.233], [2.787, 3.875, 5.929], [4.271, 7.373, 15.391], [4.206, 8.718, 5.449], [5.679, 1.551, 17.543], [10.229, 10.041, 8.989], [5.868, 5.36, 12.231], [9.634, 1.163, 11.11], [5.852, 9.578, 13.218], [7.197, 1.58, 5.289], [7.095, 9.16, 10.945], [4.472, 4.414, 9.558], [8.07, 5.369, 10.656], [8.646, 0.603, 7.282], [3.255, 3.6, 10.469], [1.56, 3.396, 6.876], [2.054, 3.38, 8.422], [3.628, 7.402, 9.37], [10.203, 6.836, 10.104], [0.82, 7.756, 10.874], [2.547, 2.363, 9.603], [2.157, 7.758, 9.885], [7.62, 7.162, 7.588], [9.89, 1.242, 5.046], [4.726, 0.668, 8.372], [7.287, 8.946, 12.547], [4.149, 6.517, 16.78], [8.622, 8.436, 7.585], [0.174, 0.268, 10.373], [6.852, 7.383, 9.048], [3.909, 1.468, 9.46], [5.913, 3.956, 10.142], [9.582, 4.357, 8.829], [0.354, 4.46, 6.597], [2.326, 1.963, 15.097], [4.675, 0.869, 5.112], [4.265, 4.461, 6.281], [0.119, 1.197, 14.599], [3.661, 10.243, 5.717], [4.016, 5.926, 9.835], [8.454, 5.859, 7.004], [-0.003, 5.587, 15.06], [5.608, 1.663, 7.449], [2.313, 0.318, 13.063], [6.298, 7.531, 6.701], [1.976, 1.758, 18.454], [6.14, 1.676, 22.613], [7.188, 4.549, 15.742], [4.702, 1.674, 21.087], [6.19, 10.336, 15.094], [9.957, 5.17, 21.083], [5.814, 10.423, 20.8], [8.585, 5.168, 22.551], [3.288, 6.93, 20.608], [9.952, 1.674, 21.084], [9.52, 7.0, 17.06], [4.7, 8.676, 21.093], [3.286, 10.428, 20.605], [7.287, 10.423, 22.185], [8.546, 3.414, 20.6], [3.001, 6.93, 18.471], [7.29, 6.922, 22.185], [7.291, 3.419, 22.183], [4.353, 8.752, 18.804], [9.846, 3.255, 16.927], [3.329, 8.68, 22.565], [0.417, 5.233, 16.994], [7.237, 5.061, 18.734], [8.54, 6.924, 20.6], [2.923, 10.334, 18.528], [8.436, 10.294, 18.511], [0.888, 8.675, 22.612], [9.733, 5.135, 18.862], [2.037, 6.924, 22.19], [8.563, 3.43, 18.467], [5.823, 3.422, 20.792], [7.297, 8.644, 18.903], [1.791, 3.697, 16.78], [3.004, 3.637, 18.458], [0.574, 3.422, 20.792], [6.146, 5.17, 22.613], [0.888, 1.813, 16.66], [6.588, 0.163, 17.518], [6.751, 6.891, 17.062], [2.039, 3.422, 22.186], [6.754, 2.727, 17.796], [1.844, 8.659, 18.78], [0.566, 6.924, 20.799], [1.793, 10.311, 16.843], [0.564, 10.425, 20.799], [8.212, 6.887, 18.549], [2.035, 10.425, 22.189], [8.581, 8.674, 22.555], [4.935, 8.795, 15.836], [9.237, 10.207, 14.771], [3.33, 1.675, 22.561], [3.295, 3.421, 20.604], [5.906, 5.02, 17.244], [5.815, 6.925, 20.801], [0.894, 5.172, 22.612], [9.951, 8.675, 21.085], [4.706, 5.172, 21.088], [9.688, 10.526, 16.889], [5.005, 1.301, 16.056], [9.777, 8.774, 18.904], [8.537, 10.425, 20.598], [4.444, 5.248, 18.987], [4.575, 1.442, 18.763], [6.141, 8.673, 22.615], [1.867, 5.279, 18.709], [1.145, 2.733, 12.772], [0.888, 1.678, 22.614], [9.342, 1.621, 19.01], [0.455, 8.686, 17.155], [1.602, 7.008, 16.848], [3.334, 5.173, 22.557], [8.58, 1.669, 22.558], [3.243, 8.938, 12.532], [5.199, 6.367, 14.481], [7.664, 9.116, 15.558], [3.962, 2.852, 15.346], [-0.006, 8.629, 15.062], [3.27, 5.216, 13.056], [5.897, 8.624, 17.596], [8.563, 9.828, 12.975], [7.577, 1.221, 14.763], [8.183, 6.618, 14.996], [9.711, 2.818, 12.01], [7.084, 3.109, 14.336], [2.979, 7.768, 14.502], [4.407, 3.616, 17.032], [1.864, 4.415, 12.069], [1.107, 7.066, 14.368], [5.156, 3.654, 14.073]]}, "run_times": ["melt and quench of 2 cells with the learned potential PET-MAD, 64 runs (161 atoms): 1,964 to 5,217 s each on 4 vCPUs (AMD EPYC, Intel Xeon).", "r²SCAN relaxation, 127 runs (161 atoms): 102 to 968 s each on 16 vCPUs (AMD EPYC, Intel Xeon).", "HSE06 single point, 4 runs (161 atoms): 380 to 702 s each on 16 vCPUs (AMD EPYC, Intel Xeon)."]}